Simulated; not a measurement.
{"kind": "the pinning of a ferroelectric domain wall by a point defect", "material": "HfO₂", "phase": "the polar orthorhombic phase (Pca2₁), with its long axis a, its polar and spacer layers of oxygen stacked along b, and its polar axis c. Its non-polar parent is taken as the cubic fluorite", "condition": "on its own relaxed lattice", "wall": "180° wall on (010), with the tetragonal pattern reversed and the polar layers in register, which is locally Pbca", "domains": "B is A under the operation (a,b,−c) about a cation's site of the cubic fluorite. The tetragonal pattern is the oxygen columns' alternating shift along a.", "route": "As the wall moves, the threefold oxygens pass through the cations' plane, into the next tetrahedron along c. A layer that is half switched shears towards the monoclinic phase, and isn't counted as a form of this wall.", "defect": "H in place of O, with a charge of +1", "site": "at (0.25, 0.25, 0.25) of the non-polar parent's cell. The oxygen's site has 4 cation neighbours in A and 4 in B", "method": "Plane-wave PAW DFT at 0 K, with no applied field and no zero-point energy, in our DFT code, whose builds are named with the runs below. The main method is r²SCAN+rVV10, on whose forces the structures were relaxed. The periodic cell has 168 sites and two walls, and is 35 Å long. Its vectors are held at the clean cell's, midway through a step. The defect repeats every 7.3 Å along the wall, one to 53 Å², and every energy is for that area. A uniform background balances its charge, with no correction. Its images make a charged sheet, whose field can attract a wall that is more polarisable than a domain. One wall was put at 4 places, 5.0 Å apart. At each, the defect began on its own site, wherever the switching had carried that, and its diffusion wasn't searched. Deep in a domain the defect lies 10.0 Å or more from either wall. Each time DFT relaxed it, the learned potential PET-MAD then relaxed 11 shaken copies, and DFT tried the lowest other forms that it found, and those from the wall's other places, if any. PET-MAD also relaxed up to 12 starts each time with one nearby oxygen moved by about 1 Å. DFT tried up to three low forms from those, and any like forms from the other places, short of a hop, which lowered none of the structures. A wall's stated distance leaves out any slide or lean of under a fifth of a step. At its lowest place, the host's moves and any empty site count from a clean cell whose wall lies only about there, which can shift them by 0.1 Å or more. A climbing elastic band joins each place to the next. It began on the clean wall's path, and on another too where PET-MAD found a lower one from other orders of the moving rows. The values in r²SCAN, PBEsol, LDA and HSE06 are single points on the main method's structures, stretched to each one's own lattice, which tend to agree better than separate relaxations would. Our DFT code's energies are on a shifted 2×2×1 k-mesh, at a cutoff of 540 eV (510 in HSE06). Its search for lower electronic states was on for each of those points, which were closed shells, without spin.", "numerical_checks": "For 55 cases in AlN, GaN and ZnO, a cell of 1.5 or 2 times the area, with longer columns, changed 54 bindings by 0.012 eV on average (7% of their mean size, and 0.15 eV at most, though some under 0.04 eV rose by half or more), and one by 0.22 eV, or 46% (GaN's N vacancy with a charge of +3, which took another form in the wider cell). But the barrier through the defect, less the clean wall's, fell in 46 of the 47 that have one, on average by about 100% of its mean size, and in nine enough to change its sign. For three defects in PbTiO₃, at 2.25 times the area, those two changes were 27% and 87%. For six at HfO₂'s Pbca wall, at twice the area, they were 7% and 104%, and for a charged vacancy the second changed sign. At another of HfO₂'s (010) walls three bindings fell by 8 to 38%, most for a charged vacancy that had held the wall partway through a step. So barriers, and such bindings, hold only for the cell that is named. Other walls of fluorites, and the niobates, hadn't been compared so. In 16 cases VASP's bindings on the same structures differed by 4% on average. Three times as many shaken copies changed none of 15 defects in AlN, HfO₂ and PbTiO₃ by over 1 meV, but shakes can miss a lower form altogether. Only fluorites can have had such starts, and the method says if they did. ", "series": ["The 180° wall on (010), with the tetragonal pattern reversed and the polar layers in register, which is locally Pbca, moving so that the threefold oxygens pass through the cations' plane, into the next tetrahedron along c, in HfO₂, on its own relaxed lattice, with a defect at (0.25, 0.25, 0.25) of the non-polar parent's cell, in a supercell of 168 sites, changing the defect", "The 180° wall on (010), with the tetragonal pattern reversed and the polar layers in register, which is locally Pbca, moving so that the threefold oxygens pass through the cations' plane, into the next tetrahedron along c, with H in place of O, with a charge of +1, at (0.25, 0.25, 0.25) of the non-polar parent's cell, in a supercell of 168 sites, changing the crystal"], "lab_check": "No measured wall energy, barrier or binding energy was found for HfO₂ or ZrO₂, so these values are unchecked. Of the first twelve 180° walls calculated in Hf₀.₅Zr₀.₅O₂, the main method's lowest is the one that is locally Pbca, which is the one that has been imaged (PMC8814215). That is a weak test, since earlier calculations agree. A preprint's line scans find more La at two of HfO₂'s walls than in the domains (arXiv:2603.15041), and our mark, set beforehand, was that La paired with a vacancy binds by over 0.05 eV at more than half of the walls. It does so at four of the six that were calculated, one of them by only 0.07 eV, and the other two give no binding, since the vacancy hops. That too is weak, as it tests only a sign, and our rule for telling a hop was settled after those runs.", "frame": "The wall lies in the xy plane, with the domain A above it and B below, and a step moves it upwards, so that B grows. From the non-polar parent, A's cations are shifted against its anions towards +x, and B's towards −x, and at a 90° wall both towards +z as well. A row is a line of atoms along x.", "meanings": "The binding energy is how far the lowest of the wall's places lies below the defect deep in the domain that it prefers. It's about zero or negative for a defect that repels the wall. It's counted from the named site, and another may be far lower even in a domain. The highest climb is the largest rise from any place to a later one as the wall passes, where steps beyond those calculated are taken to have the clean barrier.", "binding_energy_eV": {"r²SCAN+rVV10": -0.001, "r²SCAN": -0.002, "PBEsol": -0.001, "LDA": -0.001, "HSE06": -0.002}, "energy_deep_in_B_less_that_deep_in_A_eV": {"r²SCAN+rVV10": 0.0, "r²SCAN": 0.0, "PBEsol": 0.0, "LDA": 0.0, "HSE06": 0.0}, "clean_wall's_barrier_eV": {"r²SCAN+rVV10": 0.826, "r²SCAN": 0.856, "PBEsol": 0.806, "LDA": 0.84, "HSE06": 0.93}, "barrier_of_the_step_through_the_defect_upwards_and_downwards_eV": {"r²SCAN+rVV10": [1.001, 1.029], "r²SCAN": [1.035, 1.073], "PBEsol": [0.967, 0.989], "LDA": [0.993, 1.005], "HSE06": [1.107, 1.152]}, "highest_climb_to_pass_the_defect_upwards_and_downwards_eV": {"r²SCAN+rVV10": [1.052, 1.051], "r²SCAN": [1.098, 1.097], "PBEsol": [1.009, 1.009], "LDA": [1.024, 1.024], "HSE06": [1.177, 1.177]}, "agreement": "Every method puts the defect's binding energy to the wall within 0.02 of zero. The methods agree on the sign of the barrier of the step through the defect, as the mean of its two directions, less the clean wall's, and span 20% of the largest value. The methods agree on the sign of the highest climb to pass the defect, in the harder direction, less the clean wall's barrier, and span 26% of the largest value.", "as_the_wall_passes": {"states": ["defect deep in A", "wall 5.0 Å below the defect", "top of band 1", "wall 0.0 Å below the defect", "top of band 2", "wall 5.0 Å above the defect", "top of band 3", "wall 10.0 Å above the defect", "defect deep in B"], "energies_eV": {"r²SCAN+rVV10": [0.0, 0.01, 0.881, 0.051, 1.052, 0.023, 0.922, 0.001, 0.0], "r²SCAN": [0.0, 0.012, 0.924, 0.063, 1.098, 0.024, 0.959, 0.002, 0.0], "PBEsol": [0.0, 0.009, 0.831, 0.043, 1.009, 0.02, 0.9, 0.001, 0.0], "LDA": [0.0, 0.007, 0.84, 0.03, 1.024, 0.018, 0.93, 0.001, 0.0], "HSE06": [0.0, 0.013, 0.999, 0.07, 1.177, 0.025, 1.036, 0.002, 0.0]}}, "in_r²SCAN+rVV10": {"clean_wall_energy_mJ_per_m2": -39, "single_domain": {"lattice_Å": {"a": 5.231, "b": 5.018, "c": 5.043}, "change_of_polarisation_as_the_wall_passes_by_Berry_phases_µC_per_cm2": 136.1}, "deep_in_A": {"H in place of O": {"distances_to_the_nearest_counter_ions_Å": [2.1, 2.12, 2.29, 2.44], "Bader_charge": -0.65}, "furthest_move_of_a_host_atom": "O, by 0.14 Å"}, "deep_in_B": {"H in place of O": {"distances_to_the_nearest_counter_ions_Å": [2.1, 2.12, 2.29, 2.45], "Bader_charge": -0.65}, "furthest_move_of_a_host_atom": "O, by 0.14 Å"}, "at_the_lowest_of_the_wall's_places": {"H in place of O": {"distances_to_the_nearest_counter_ions_Å": [2.1, 2.12, 2.29, 2.44], "Bader_charge": -0.65}, "furthest_move_of_a_host_atom": "O, by 0.14 Å"}}, "from_the_last_filled_level_to_the_first_empty_one_on_the_k-mesh_deep_in_A_deep_in_B_and_at_the_lowest_place_eV": {"about": "The charged sheet bends the bands across this cell, which can narrow these by 1 eV or more, and in a squat cell its images can widen them. So they're neither the crystal's gap nor a lone defect's level.", "r²SCAN+rVV10": [4.48, 4.47, 4.48], "HSE06": [5.52, 5.52, 5.52], "with_the_walls_and_no_defect": {"r²SCAN+rVV10": 5.1, "HSE06": 6.25}}, "structure_in_r²SCAN+rVV10": {"about": "The atoms within 3.9 Å of the defect at the lowest of the wall's places, in Å from it.", "atoms": ["H 0.000 0.000 0.000", "Hf -1.251 1.295 1.087", "Hf 1.285 1.010 -1.346", "Hf -1.274 -1.345 -1.352", "O 0.555 -0.766 -2.214", "O -2.422 -0.288 0.096", "Hf 1.331 -1.722 1.113", "O 2.441 -0.269 0.074", "O 0.010 2.503 -0.331", "O 0.011 -2.603 -0.255", "O 0.587 1.780 1.983", "O 0.489 -0.766 2.658", "O -1.965 0.437 -2.275", "O -1.978 0.420 2.749", "O -2.501 2.321 -0.302", "O 2.545 2.346 -0.330", "O 0.553 1.831 -3.013", "O -1.978 -2.210 2.051", "O -2.498 -2.885 -0.330", "O 3.091 0.448 -2.270", "O 2.542 -2.911 -0.302"]}, "run_times": ["r²SCAN+rVV10 relaxation of the unit cell in our DFT code, with starts or steps proposed by the learned potential PET-MAD, and its Berry phases (12 atoms): 73 s on 8 vCPUs (AMD EPYC).", "r²SCAN+rVV10 relaxations and elastic bands of a clean wall in our DFT code, with starts or steps proposed by the learned potential PET-MAD (84 atoms): 2,595 s on 8 vCPUs (AMD EPYC).", "r²SCAN+rVV10 single points in our DFT code, with a search for lower electronic states, 2 runs (84 to 168 atoms): 558 to 1,245 s each on 8 vCPUs (AMD EPYC).", "r²SCAN+rVV10 relaxations and elastic bands of the clean wall in the defect's cell, in our DFT code, with starts or steps proposed by the learned potential PET-MAD (168 atoms): 2,444 s on 16 vCPUs (AMD EPYC).", "r²SCAN+rVV10 relaxations of the defect with the wall at one place, in our DFT code, with starts or steps proposed by the learned potential PET-MAD, 6 runs (168 atoms): 213 to 829 s each on 16 vCPUs (AMD EPYC, Intel Xeon).", "r²SCAN+rVV10 relaxations in our DFT code, where the defect's forms at the wall's places differed, from each other's: 14 s on 16 vCPUs (Intel Xeon).", "a search by the learned potential PET-MAD for forms of the defect with one anion moved far, and r²SCAN+rVV10 relaxations in our DFT code of any low ones, 6 runs: 65 to 147 s each on 16 vCPUs (AMD EPYC, Intel Xeon).", "r²SCAN+rVV10 elastic bands of one step of the wall, in our DFT code, with starts or steps proposed by the learned potential PET-MAD, 3 runs (168 atoms): 1,456 to 3,243 s each on 16 vCPUs (Intel Xeon).", "r²SCAN relaxation of the unit cell in our DFT code, with starts or steps proposed by the learned potential PET-MAD, and its Berry phases (12 atoms): 61 s on 8 vCPUs (AMD EPYC).", "r²SCAN single points in our DFT code, with a search for lower electronic states (168 atoms): 1,211 s on 8 vCPUs (AMD EPYC).", "PBEsol relaxation of the unit cell in our DFT code, with starts or steps proposed by the learned potential PET-MAD, and its Berry phases (12 atoms): 63 s on 8 vCPUs (AMD EPYC).", "PBEsol single points in our DFT code, with a search for lower electronic states (168 atoms): 417 s on 8 vCPUs (AMD EPYC).", "LDA relaxation of the unit cell in our DFT code, with starts or steps proposed by the learned potential PET-MAD, and its Berry phases (12 atoms): 55 s on 8 vCPUs (AMD EPYC).", "LDA single points in our DFT code, with a search for lower electronic states (168 atoms): 275 s on 8 vCPUs (AMD EPYC).", "HSE06 relaxation of the unit cell in our DFT code, with starts or steps proposed by the learned potential PET-MAD (12 atoms): 63 s on 8 vCPUs (AMD EPYC).", "HSE06 single points in our DFT code, with a search for lower electronic states (168 atoms): 107 s on one H200.", "r²SCAN+rVV10 single points in our DFT code, with a search for lower electronic states (168 atoms): 1,639 s on 16 vCPUs (AMD EPYC).", "r²SCAN single points in our DFT code, with a search for lower electronic states (168 atoms): 4,692 s on 16 vCPUs (Intel Xeon).", "PBEsol single points in our DFT code, with a search for lower electronic states (168 atoms): 1,161 s on 16 vCPUs (Intel Xeon).", "LDA single points in our DFT code, with a search for lower electronic states (168 atoms): 365 s on 16 vCPUs (AMD EPYC).", "HSE06 single points in our DFT code, with a search for lower electronic states (168 atoms): 201 s on one H100."]}